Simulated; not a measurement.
{"formula": "Ga2CrNpO8", "space_group": "Cmmm", "property": "magnetic ground state among collinear orders", "method": {"name": "r²SCAN", "program": "dft", "known_error": "On compounds of Ce, Yb and the actinides in our tests, it told rightly whether a magnet has a net moment or is an antiferromagnet in 29 of 41, and gave moments to 30 of 43 that have no magnetic order."}, "notes": ["The moments are spins alone, and a site's is that within a sphere whose radius is about 0.4 of its atom's shortest bond.", "A label such as O1 counts that element's sites, in the structure's order.", "The values with spin–orbit coupling rest on a further run, with no atom moved and the spins started along c. All the others leave it out. A small change in an actinide's spin doesn't show that the coupling matters little.", "A partly filled 5f shell has several states in r²SCAN, and a calculation can end in one that is up to 0.1 eV per atom above the lowest, with another gap and another ranking of the magnetic orders.", "The moments on neptunium are the spins alone, without the orbital moment, which opposes the spin and is usually as large or larger. The real moments on neptunium, and their order, may be quite different, or they may vanish.", "r²SCAN puts the filled 5f levels of neptunium too high and the empty ones too low, so the real gap may be much wider than r²SCAN's, as it was by 1.5 to 2 eV in our tests of three dioxides."], "caution": "Some of these results are doubtful; see the notes after them.", "structure": {"cell": {"a": 6.426, "b": 6.56, "c": 6.14}, "sites": [["Ga", "4k", 0, 0, 0.2343], ["Cr", "2b", 0.5, 0, 0], ["Np", "2c", 0.5, 0, 0.5], ["O", "4g", 0.2078, 0, 0], ["O", "4h", 0.1859, 0, 0.5], ["O", "8n", 0, 0.3025, 0.2354]], "relaxed_in": "r²SCAN", "starting_structure": "a calculated one from the Alexandria database"}, "values": {"magnetic_order": "antiferromagnetic", "kind_of_order_is_decided_in_this_method": false, "net_moment_μB_per_formula_unit": 0.0, "site_moments_μB": {"Cr": [1.68, -1.68], "Np": [1.08, -1.08], "O1": [0.09, -0.09], "O2": [0.03, -0.03], "O3": [0.03, -0.03]}, "with_spin_orbit": {"sizes_of_spin_moments_μB": {"Cr": 1.68, "Np": 1.0}}, "without_it_on_the_same_k_points": {"sizes_of_spin_moments_μB": {"Cr": 1.68, "Np": 1.08}}, "list_of_orders": [{"order": "the ground state's order (spins opposed in none of the Cr–Np pairs at 3.07 Å, half of the Cr–Cr pairs at 4.59 Å, all at 6.43 Å and all at 6.56 Å)", "energy_meV_per_magnetic_atom": -0.4}, {"order": "spins opposed in none of the Cr–Np pairs at 3.07 Å, half of the Cr–Cr pairs at 4.59 Å, all at 6.43 Å and none at 6.56 Å", "energy_meV_per_magnetic_atom": -0.3}, {"order": "parallel spins", "energy_meV_per_magnetic_atom": 0}, {"order": "spins opposed in all of the Cr–Np pairs at 3.07 Å, half of the Cr–Cr pairs at 4.59 Å, all at 6.43 Å and all at 6.56 Å", "energy_meV_per_magnetic_atom": 35}, {"order": "Cr opposed to Np (spins opposed in all of the Cr–Np pairs at 3.07 Å, none of the Cr–Cr pairs at 4.59 Å, none at 6.43 Å and none at 6.56 Å)", "energy_meV_per_magnetic_atom": 35}]}, "ground_state": {"method": "r²SCAN", "program": "dft", "energy_above_hull_meV_per_atom": 63}, "notes_on_the_results": {"notes": ["By their coarse meshes of k-points, the list's energies can be several meV off.", "The magnetic order is undecided, since the lowest states are too close to rank with confidence. One of them has a net moment of 3.0 μB per formula unit, and the values are for another. Spins are parallel out to 3.07 Å, and opposed in half of the Cr–Cr pairs at 4.59 Å and in half of the Np–Np pairs at 4.59 Å. The spins form alternating (110) layers, 4.6 Å apart.", "This is the lowest state found from 17 collinear starts. The list's distances and energies, per Cr or Np atom, are from rougher runs with fewer k-points, on the structure relaxed from parallel spins. With the full k-points, and relaxed only where that promised a gain, this state lies 0.4 meV per Cr or Np atom below parallel spins. Relaxing this order promised next to no gain, so its structure is the one to which the parallel start relaxed. The gap depends on the order: in r²SCAN and on the same k-points, another state, with a net moment of 3.0 μB per formula unit, has a gap that is 0.31 eV narrower. The list leaves out further states, from +1.1 up."]}}